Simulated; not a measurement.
{"formula": "C9H12N2O6", "space_group": "P1", "property": "refractive index and optical absorption", "method": {"name": "r²SCAN+rVV10 by independent particles, moved to HSE06's gap, without excitons, local fields, phonons or spin–orbit coupling", "program": "dft", "known_error": "In our tests on three crystals of molecules or rare-gas atoms the refractive index was 6 to 9% too high, partly because their relaxed cells are denser than the measured ones."}, "notes": ["Local fields, which are strong in a molecule or a molecular ion, would lower the index most along its bonds, and can halve the birefringence, though they hardly changed a carbonate's.", "The onsets rest on HSE06's gap, which is too narrow in such crystals, and leave out excitons, which lower a real edge and so take back much of that error, or reverse it. In our two tests, that gap lay 0.3 and 0.4 eV above the measured edge of absorption.", "Coordinates of k are in the reciprocal axes of the conventional cell.", "The remaining notes are on the crystal's structure and ground state.", "In a crystal of molecules, the gap in r²SCAN+rVV10 was typically 35 to 45% narrower than by G₀W₀ in our tests."], "values": {"refractive_index_at_long_wavelengths": 1.69, "electronic_permittivity": 2.84, "refractive_index_at_589_nm": 1.71, "refractive_index_at_589_nm_by_polarisation": {"at 49° from c": 1.55, "at 33° from b": 1.78, "at 42° from a": 1.8}, "birefringence_at_long_wavelengths": 0.233, "birefringence_at_589_nm": 0.258, "abbe_number": 33, "onset_of_direct_absorption_at_1_per_μm_eV": 4.34, "onset_above_band_gap_eV": 0.01, "onset_of_direct_absorption_at_10_per_μm_eV": 4.48, "direct_absorption_at_589_nm_per_μm": 0, "efficiency_of_an_ideal_solar_cell_0.5_μm_thick_by_direct_absorption_percent": 0.0}, "structure": {"cell": {"a": 5.014, "b": 6.853, "c": 14.604, "alpha": 82.75, "beta": 87.6, "gamma": 72.18}, "sites": [["C", "1a", 0, 0, 0], ["C", "1a", 0.0026, 0.7912, 0.1435], ["C", "1a", 0.2954, 0.7362, 0.1014], ["C", "1a", 0.2948, 0.1479, 0.5015], ["C", "1a", 0.3109, 0.0361, 0.3532], ["C", "1a", 0.3486, 0.3967, 0.6093], ["C", "1a", 0.3508, 0.8517, 0.427], ["C", "1a", 0.4202, 0.5083, 0.0971], ["C", "1a", 0.4095, 0.1838, 0.4035], ["C", "1a", 0.4546, 0.1981, 0.5746], ["C", "1a", 0.4861, 0.8604, 0.8039], ["C", "1a", 0.5706, 0.1069, 0.8979], ["C", "1a", 0.6404, 0.6951, 0.4265], ["C", "1a", 0.7018, 0.0658, 0.6071], ["C", "1a", 0.7704, 0.2983, 0.7065], ["C", "1a", 0.8223, 0.9511, 0.9314], ["C", "1a", 0.8766, 0.0124, 0.0979], ["C", "1a", 0.8922, 0.7656, 0.8986], ["H", "1a", 0.0393, 0.0081, 0.6952], ["H", "1a", -0.0056, 0.1095, 0.269], ["H", "1a", 0.0379, 0.1472, 0.9749], ["H", "1a", 0.082, 0.643, 0.919], ["H", "1a", 0.0748, 0.2438, 0.5036], ["H", "1a", 0.1167, 0.4212, 0.3472], ["H", "1a", 0.192, 0.775, 0.4211], ["H", "1a", 0.2367, 0.1581, 0.8093], ["H", "1a", 0.2721, 0.4491, 0.0649], ["H", "1a", 0.4288, 0.7942, 0.1416], ["H", "1a", 0.4348, 0.9947, 0.2911], ["H", "1a", 0.4609, 0.4292, 0.1677], ["H", "1a", 0.4535, 0.5719, 0.6995], ["H", "1a", 0.5527, 0.5226, 0.3414], ["H", "1a", 0.6378, 0.1397, 0.4047], ["H", "1a", 0.639, 0.4039, -0.0082], ["H", "1a", 0.6467, 0.0642, 0.0982], ["H", "1a", 0.6656, 0.5817, 0.4879], ["H", "1a", 0.7912, 0.5798, 0.8121], ["H", "1a", 0.7929, 0.9136, 0.5853], ["H", "1a", 0.8012, 0.7716, 0.4297], ["H", "1a", 0.8889, 0.6933, 0.1197], ["H", "1a", 0.9019, 0.2791, 0.1138], ["H", "1a", 0.8716, 0.7131, 0.2674], ["O", "1a", 0.0143, 0.7736, 0.2397], ["O", "1a", 0.0259, 0.1354, 0.3313], ["O", "1a", 0.1272, 0.5292, 0.5874], ["O", "1a", 0.2646, 0.842, 0.0096], ["O", "1a", 0.3141, 0.39, 0.3627], ["O", "1a", 0.3357, 0.8176, 0.7493], ["O", "1a", 0.3155, 0.9336, 0.515], ["O", "1a", 0.4817, 0.2839, 0.9207], ["O", "1a", 0.675, 0.4671, 0.0448], ["O", "1a", 0.6924, 0.5959, 0.3446], ["O", "1a", 0.9104, 0.3381, 0.7661], ["O", "1a", 0.9866, 0.1388, 0.1452], ["N", "1a", 0.4208, 0.0503, 0.8338], ["N", "1a", 0.5226, 0.4313, 0.6743], ["N", "1a", 0.7299, 0.7217, 0.8368], ["N", "1a", 0.8548, 0.1143, 0.671]], "relaxed_in": "r²SCAN+rVV10", "starting_structure": "a measured one from the Crystallography Open Database"}, "ground_state": {"method": "r²SCAN+rVV10", "program": "dft", "energy_above_hull_meV_per_atom": 202, "magnetic_order": "none"}, "notes_on_the_results": {"notes": ["Every transition is moved up by 1.01 eV, which makes the least direct gap 4.34 eV, as in HSE06. That is also its band gap, to within 0.02 eV.", "The transition across r²SCAN+rVV10's least direct gap, at the zone-boundary point k = (0.5, 0.5, 0), is weak: its Kane energy 2|p|²/m is 0.19 eV, as a mean over polarisations. The first transition at that point whose mean Kane energy is 1 eV or more lies 3.03 eV higher.", "Some polarisation reaches 1 per μm at 4.34 eV, and at 5.13 eV all of them do, a spread of 0.79 eV. The first polarisation lies at 37° from a and the last at 45° from a, 79° apart.", "Up to 11 eV, the mean ε₂, smoothed by 0.1 eV, has 6 peaks, of which the lowest in energy and the most prominent are 1.6 at 4.9 eV, 1.5 at 5.9 eV, 2.3 at 7.6 eV and 1.3 at 8.2 eV.", "The remaining notes are on the crystal's structure and ground state.", "Its volume ends 5% smaller than in the measured structure from which it began. The calculation leaves out thermal and zero-point expansion."]}, "run_times": {"this_property": ["HSE06 single point with band energies (58 atoms, 16 k-points, bands at 4 k-points): 69 s on 16 vCPUs (Intel Xeon).", "r²SCAN+rVV10 single point with independent-particle optics (58 atoms, 40 k-points, 20-point k-mesh for the optics, 220 bands, k·p interpolation between the k-points): 77 s on 16 vCPUs (Intel Xeon).", "r²SCAN+rVV10 single point with independent-particle optics (58 atoms, 40 k-points, 1 k-point for the optics, 78 empty bands): 63 s on 16 vCPUs (Intel Xeon).", "Together these used 56 vCPU-minutes."]}}